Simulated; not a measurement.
{"formula": "Yb(CO3)(OH)", "space_group": "P2_12_12_1", "property": "effective masses", "method": {"name": "r²SCAN without spin–orbit coupling or phonons, as the bare bands' conductivity masses, averaged over each edge's carriers at 300 K", "program": "The DFT code and BoltzTraP2 26.3.1"}, "notes": ["A carrier's mass is the harmonic mean over directions.", "The distance to the next band is the least at one k-point, among the states within 0.1 eV of the edge.", "A density-of-states mass is that of one band with both spins which would hold as many carriers.", "Spin–orbit coupling on its heavy atoms can change the masses markedly.", "The moments are held in their order, which a real crystal may have lost at 300 K. Another order, even of nearly the same energy, can halve or double a heavy mass.", "Values are capped at 50 mₑ. A heavier mass is only rough, and the interpolation's noise can make it far too light.", "Coordinates of k are in the reciprocal axes of the conventional cell.", "The remaining notes are on the crystal's structure and ground state.", "r²SCAN binds trivalent Yb too weakly, by about 0.6 eV for each Yb atom beyond its usual error, and divalent YbCl₂ by 0.4, in our tests against measurement. It also puts Yb's filled 4f levels too high, which narrows the gap of a compound of divalent Yb or closes it.", "Beside the open 4f shell of trivalent Ce, Eu or Yb, the gap in r²SCAN usually opens at the 4f levels, and was 4 to 8 times too narrow in our tests on five oxides.", "With spin–orbit coupling a gap in r²SCAN is usually too narrow, so it needn't be nearer the real one than the gap without.", "r²SCAN can choose the wrong magnetic order, or give one to a crystal that really has none."], "caution": "Some of these results are doubtful; see the notes after them.", "values": {"electron_mass_mₑ": 40, "electron_masses_by_direction_mₑ": {"along c": 29, "along a": 35, "along b": "over 50"}, "electron_density_of_states_mass_mₑ": 23, "effective_density_of_conduction_states_at_300_K_per_cm3": 2.8e+21, "conduction_bottom_at": "near k = (0.36, 0, 0)", "distance_to_the_next_conduction_band_of_its_spin_eV": 0.0, "distance_to_the_conduction_bottom_of_the_other_spin_eV": "over 5", "hole_mass_mₑ": 12, "hole_masses_by_direction_mₑ": {"along a": 5.7, "along b": 27, "along c": 27}, "hole_density_of_states_mass_mₑ": 10, "effective_density_of_valence_states_at_300_K_per_cm3": 8.5e+20, "valence_top_at": "near k = (0, 0.24, 0.1)", "distance_to_the_next_valence_band_of_its_spin_eV": 0.0, "distance_to_the_valence_top_of_the_other_spin_eV": 0.09}, "structure": {"cell": {"a": 4.74, "b": 6.899, "c": 8.535}, "sites": [["Yb", "4a", 0.0298, 0.1209, 0.3347], ["H", "4a", 0.1234, 0.2582, 0.0381], ["C", "4a", 0.0074, 0.046, 0.6656], ["O", "4a", -0.0044, 0.3015, 0.1195], ["O", "4a", 0.0393, 0.4439, 0.7127], ["O", "4a", 0.1919, 0.6178, 0.9176], ["O", "4a", 0.2364, 0.9293, 0.1207]], "relaxed_in": "r²SCAN", "starting_structure": "a guess, made by putting other elements into another crystal's structure, and relaxing or resizing it with learned potentials"}, "ground_state": {"method": "r²SCAN", "program": "dft", "energy_above_hull_meV_per_atom": 0, "magnetic_order": "ferromagnetic", "kind_of_order_is_decided_in_this_method": false}, "notes_on_the_results": {"notes": ["Electrons, whose edge lies at a point near k = (0.36, 0, 0): 29.2 mₑ along c, 34.6 along a and 86 along b, with a harmonic mean of 40.1. Their density-of-states mass, that of one band with both spins which would hold as many carriers as all their valleys do, is 23.2 mₑ. At the edge's own wavevector, the next band of its spin lies 0.03 eV higher. Among the states within 0.1 eV of the edge, that vertical distance falls to zero. The other spin's edge lies about 5.10 eV higher.", "HSE06 puts the conduction bottom at zone-boundary point k = (0.5, 0.5, 0), so the electrons' masses may differ from these.", "HSE06 puts the valence top at Γ, so the holes' masses may differ from these.", "The gap of these bands, 0.89 eV, is well under HSE06's, 4.48, so their edges may be other states than the real ones, or have other shapes.", "The remaining notes are on the crystal's structure and ground state.", "The magnetic order is undecided, since the lowest states are too close to rank with confidence.", "The gap depends on the order: in r²SCAN and on the same k-points, another state, with opposed spins and no net moment, has a gap that is 0.07 eV wider."], "on_the_method": {"known_error": "We have no test on magnets or on bands as narrow as its electrons' and holes', whose masses depend strongly on the functional, and whose real carriers often hop as small polarons."}}, "run_times": {"this_property": ["r²SCAN single point with band energies, 5 runs (28 atoms, 144 k-points, spin-polarised): from 71 s (bands at 2 k-points) to 5.2 min (bands at 320 k-points) on 16 vCPUs (Intel Xeon), summing to 14 min.", "BoltzTraP2, band interpolation and Boltzmann transport (28 atoms, 23 bands, 189 irreducible k-points): 6 s on 4 vCPUs (AMD EPYC).", "Together these used 3.8 vCPU-hours."]}}